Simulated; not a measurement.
{"formula": "TiS2", "space_group": "R-3m", "property": "phonon spectrum", "method": {"name": "harmonic phonons by finite displacements in r²SCAN+rVV10", "program": "Our DFT code for the forces and phonopy 4.13 for the interpolation, with our own scripts for the force constants and sums", "known_error": "In our tests of r²SCAN, 11 of 136 crystals with a measured structure had an imaginary mode, and in 7 crystals whose lowest mode was at 20i to 73i cm⁻¹, VASP's lay within 9 cm⁻¹ of it."}, "notes": ["The force constants are from frozen waves at 8 distinct wavevectors, on a superlattice that is at least 13 Å across.", "The electrons are smeared by 0.15 eV, which weakens any anomaly that comes from the Fermi surface.", "The zone's boundary is listed only where a wave doubles the cell.", "In a metal an imaginary mode can depend on the functional: in our test on a compound without moments, one of about 70i cm⁻¹ in r²SCAN was a real 75 in PBEsol.", "The k-points can move a metal's low modes far: in our tests a denser mesh raised one by half in one metal, and made a large imaginary one real in another.", "The dispersion's lines are in the reciprocal axes of the conventional cell, and run from Γ up to the wave that doubles the primitive cell. A point with * is interpolated, which is least sure for the lowest branches, and can make a real mode imaginary.", "A negative frequency is an imaginary one.", "Wavevectors q are in the reciprocal axes of the conventional cell.", "The remaining notes are on the crystal's structure and ground state.", "A crystal with this formula and space group has been made, but this one began from another, predicted structure, and needn't have the same arrangement of atoms."], "caution": "Some of these results are doubtful; see the notes after them.", "values": {"has_imaginary_modes": true, "most_imaginary_frequency_cm-1": -53, "most_imaginary_at": "q = (0, 1/2, 1)", "highest_frequency_cm-1": 401, "optical_frequencies_at_gamma_cm-1": [130, 130, 247, 247, 341, 378], "frequencies_at_zone_boundary_cm-1": {"q = (0, 1/2, 1)": [-53, 90, 186, 203, 242, 278, 289, 337, 380], "q = (1/2, 0, 1/2)": [-43, 92, 184, 207, 244, 285, 288, 335, 375], "q = (0, 0, 3/2)": [19, 19, 64, 136, 136, 246, 246, 333, 399]}, "dispersion_cm-1": {"(ζ, 0, 0)": {"ζ = 0": [0, 0, 0, 130, 130, 247, 247, 341, 378], "ζ = 3/8*": [53, 89, 169, 198, 248, 283, 294, 327, 396], "ζ = 3/4": [75, 82, 156, 166, 245, 269, 322, 337, 361], "ζ = 9/8*": [56, 58, 104, 140, 243, 244, 253, 332, 381], "ζ = 3/2": [-53, 90, 186, 203, 242, 278, 289, 337, 380]}, "(ζ, ζ, 0)": {"ζ = 0": [0, 0, 0, 130, 130, 247, 247, 341, 378], "ζ = 1/6*": [67, 117, 184, 203, 245, 272, 322, 329, 366], "ζ = 1/4": [84, 169, 220, 241, 254, 272, 317, 324, 357], "ζ = 1/3*": [79, 213, 214, 250, 254, 263, 331, 340, 340], "ζ = 1/2": [-53, 90, 186, 203, 242, 278, 289, 337, 380]}, "(0, 0, ζ)": {"ζ = 0": [0, 0, 0, 130, 130, 247, 247, 341, 378], "ζ = 3/8*": [8, 8, 25, 131, 131, 247, 247, 339, 381], "ζ = 3/4*": [14, 14, 45, 133, 133, 247, 247, 336, 390], "ζ = 9/8*": [18, 18, 59, 135, 135, 246, 246, 334, 397], "ζ = 3/2": [19, 19, 64, 136, 136, 246, 246, 333, 399]}}, "density_of_states": {"bin_width_cm-1": 25, "percent_of_modes": [0, 2, 4, 10, 3, 3, 5, 7, 8, 12, 8, 9, 8, 10, 6, 4, 0], "percent_imaginary": 0.4}, "mean_frequency_cm-1": null, "zero_point_energy_meV_per_atom": null, "vibrational_entropy_J_per_K_mol_atoms": null, "isochoric_heat_capacity_J_per_K_mol_atoms": null}, "structure": {"cell": {"a": 3.411, "c": 17.816}, "sites": [["Ti", "3a", 0, 0, 0], ["S", "6c", 0, 0, 0.2544]], "relaxed_in": "r²SCAN+rVV10", "starting_structure": "a calculated one from the Open Quantum Materials Database"}, "ground_state": {"method": "r²SCAN+rVV10", "program": "our DFT code", "energy_above_hull_meV_per_atom": 10, "magnetic_order": "none"}, "notes_on_the_results": {"notes": ["The imaginary modes weren't calculated again with more k-points, although too few can make one where the bands are steep.", "There are imaginary modes at 2 of the 8 wavevectors that were calculated. The lowest calculated mode is 53i cm⁻¹ at q = (0, 1/2, 1). It has 89% of its kinetic energy on Ti and 11% on S, and moves the atoms mostly perpendicular to c. Ti moves furthest. So the crystal, as calculated, would distort at 0 K, unless zero-point motion prevents it. Heat can make such a structure stable, which harmonic phonons can't show.", "The sums over the modes don't count as values, since they need every mode to be real. With every imaginary mode, which is 0.4% of all, taken as a real one of the same size, the sums over the zone give a mean frequency of 231 cm⁻¹, a zero-point energy of 43.0 meV per atom, and at 298 K an entropy of 26.9 and a heat capacity of 22.2 J/(K·mol of atoms).", "It's calculated as a metal, without LO–TO splitting, so if the real crystal has a gap, the top of each band of modes may be too low.", "The remaining notes are on the crystal's structure and ground state.", "The crystal lies 10 meV per atom above another structure of this formula, one from the Materials Project in space group P-3m1.", "In r²SCAN+rVV10, a gap as narrow as this crystal's is often half the real one, or less."]}, "run_times": {"this_property": ["Our DFT code, r²SCAN+rVV10 single point (3 atoms, 3,136 k-points): 13 s on 4 vCPUs (Intel Xeon).", "Our DFT code, r²SCAN+rVV10 single point, 26 runs: from 13 s (3 atoms, 3,136 k-points) to 87 s (12 atoms, 784 k-points) on 16 vCPUs, summing to 18 min.", "phonopy, phonon spectrum and thermal properties from given force constants (3 atoms): 1 s on 4 vCPUs (AMD EPYC).", "phonopy, phonon density of states from given force constants (3 atoms): 1 s on 4 vCPUs (AMD EPYC).", "phonopy, phonon dispersion from given force constants (3 atoms): 2 s on 4 vCPUs (AMD EPYC).", "Together these used 4.9 vCPU-hours."]}}